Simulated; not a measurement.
{"formula": "LiNbSe2", "space_group": "P6_3/mmc", "property": "Bader charges", "method": {"name": "r²SCAN, with Bader's analysis of the density", "program": "our DFT code", "known_error": "In our tests on over 100 crystals, our DFT code's and VASP's mean charges of an element differed by 0.01 e in the median, and by about 0.3 e at most, in perchlorates, where our DFT code's match a calculation with all the electrons."}, "notes": ["A Bader charge is not an oxidation state: in a salt it's usually smaller, and in an alloy it also counts how the atoms share the space.", "Our own script averages the atoms' charges, and gives any maximum of the density on a bond between two like atoms of a non-metal or metalloid to those atoms."], "structure": {"cell": {"a": 3.524, "c": 13.556}, "sites": [["Li", "2a", 0, 0, 0], ["Nb", "2b", 0, 0, 0.25], ["Se", "4f", "1/3", "2/3", 0.1277]], "relaxed_in": "r²SCAN", "starting_structure": "a calculated one from the Materials Project"}, "values": {"mean_charges_e": {"Li": 0.89, "Nb": 1.36, "Se": -1.12}, "mean_basin_volumes_Å3": {"Li": 3.6, "Nb": 14.9, "Se": 27.2}}, "ground_state": {"method": "r²SCAN", "program": "our DFT code", "energy_above_hull_meV_per_atom": 0, "magnetic_order": "none"}, "notes_on_the_results": {"notes": ["The remaining notes are on the crystal's structure and ground state.", "At its size, the gap in r²SCAN is typically 20 to 40% too narrow, by our tests, and can be under half the real one."]}, "run_times": {"this_property": ["Our DFT code, r²SCAN single point with Bader charges (8 atoms, 363 k-points): 15 s on 4 vCPUs (Intel Xeon)."]}}